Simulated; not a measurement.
{"formula": "La2Mg4CoCu", "space_group": "Amm2", "property": "surface energy and work function", "of": {"face": "(1 0 2)", "terminations": ["La, with Mg at 0.23 Å beneath it as cut", "La, with Mg at 0.41 Å beneath it as cut"]}, "method": {"name": "r²SCAN on a slab", "program": "dft", "known_error": "In our r²SCAN tests on four faces of Fe and Ni, work functions were 0.25 to 1.0 eV too low, and Fe's mean surface energy matched measurement; other magnets' are untested."}, "notes": ["The slab was started in the crystal's magnetic order, and no other was tried at the face.", "The surface stress is rough: in our test on one face of a metal, it went from 0.8 to 1.9 N/m with the mesh and the thickness.", "The moments are sizes, for each element's outermost atoms, however deep those lie. Each is within a sphere whose radius is about 0.4 of its atom's shortest bond, so a change in that bond at the face changes the value by that alone.", "The cut breaks 18.6 La–Mg (3.32 to 3.52 Å), 7.0 Mg–Mg (3.04 to 3.33 Å), 4.7 La–Cu (3.14 Å), 2.3 Mg–Co (2.85 Å) and 2.3 Mg–Cu (2.71 Å) bonds per nm², for the two new faces together.", "The slab's two sides differ, so its energy and stress are their means, and any pair of numbers is in the order of the terminations.", "The slab is bare and stoichiometric. A learned potential (PET-OMat) chose its cut and starting positions, from which r²SCAN relaxed it, with its middle held. A reconstruction may have been missed, and no other thickness was tried.", "The remaining notes are on the crystal's structure and ground state.", "r²SCAN puts the magnetic metals Cr, Fe and Co too low in energy beside many of their compounds, so one that has been made can seem unstable, most of all where that element is among its competing phases."], "caution": "The crystal's structure or ground state is in some doubt; see the notes after the results.", "structure": {"cell": {"a": 8.03, "b": 4.525, "c": 10.111}, "sites": [["La", "2a", 0, 0, 0], ["La", "2b", 0.5, 0, 0.0912], ["Mg", "4c", 0.1925, 0, 0.6964], ["Mg", "4c", 0.2983, 0, 0.3784], ["Co", "2a", 0, 0, 0.2247], ["Cu", "2b", 0.5, 0, 0.8067]], "relaxed_in": "r²SCAN", "starting_structure": "a calculated one from the Open Quantum Materials Database", "slab": {"atoms": 48, "thickness_A": 12.8, "surface_cell": {"a": 9.05, "b": 9.76, "gamma": 76.6}}}, "values": {"mean_surface_energy_J_per_m2": 0.94, "work_function_eV": [2.98, 3.0], "mean_tensile_surface_stress_averaged_over_directions_N_per_m": 0.3, "outer_atoms_move_out_from_slab_middle_A": [{"La": -0.02}, {"La": -0.14}], "moment_within_spheres_of_topmost_atoms_μB": [{"Co": 0.0}, {"Co": 0.01}], "their_moment_within_spheres_in_the_crystal_μB": [{"Co": 0.6}, {"Co": 0.6}]}, "ground_state": {"method": "r²SCAN", "program": "dft", "energy_above_hull_meV_per_atom": 53, "magnetic_order": "antiferromagnetic"}, "notes_on_the_results": {"notes": ["Another cut of this face gives 0.97 J/m², as the mean of its two sides.", "The remaining notes are on the crystal's structure and ground state.", "Only some starts reach its moments, and DFT often gives such a metal moments that the real one lacks, so this one's may not be real."]}, "run_times": {"this_property": ["The learned potential PET-OMat, first guess at the structure, which DFT may not use (16 atoms): 7 s on 4 vCPUs (AMD EPYC).", "The learned potential PET-OMat, screening and relaxations of candidate slabs, 3 runs (at most 96 atoms): from 1.9 min (1 face) to 4.8 min (12 faces) on 16 vCPUs (AMD EPYC), summing to 8.6 min.", "r²SCAN relaxation in a fixed cell, 5 runs (spin-polarised, cell with vacuum): from 2.7 min to 23 min (both of those: 48 atoms, 16 k-points, 5 steps) on 16 vCPUs, summing to 67 min.", "r²SCAN relaxation in a fixed cell, 2 runs (96 atoms, spin-polarised, cell with vacuum): 23 min (8 k-points, 6 steps) and 32 min (12 k-points, 5 steps) on 32 vCPUs (Intel Xeon).", "r²SCAN single point, 8 runs (spin-polarised): from 79 s (16 atoms, 468 k-points) to 16 min (32 atoms, 70 k-points, cell with vacuum) on 16 vCPUs, summing to 72 min.", "r²SCAN single point, 2 runs (96 atoms, spin-polarised, cell with vacuum): 33 min (18 k-points) and 68 min (24 k-points) on 32 vCPUs (Intel Xeon).", "Together these used 122 vCPU-hours.", "These runs were for 5 cuts of its faces together."]}}